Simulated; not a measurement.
{"formula": "C16H24AgKN4O12", "space_group": "I4/m", "property": "Seebeck coefficient against doping and temperature", "of": {"carriers": "electrons"}, "method": {"name": "Boltzmann equation at a constant relaxation time, on r²SCAN's bands with spin–orbit coupling and without rVV10", "program": "The DFT code and BoltzTraP2 26.3.1", "known_error": "In our only tests with gaps over 1 eV in r²SCAN, on three oxides and TiCoSb, whose gaps reach 2.2 eV, it fell short of all 14 measured coefficients, typically by a third."}, "notes": ["Each mass is that of one parabolic band with as many electrons and the same conductivity or Seebeck coefficient.", "The values without an axis are for grains of all orientations side by side.", "While one sign of carrier conducts, the coefficient depends on how the relaxation time changes with energy, and not on its length. The second set of values has scattering in proportion to the density of states, which in doped crystals missed measurements by more, nearly always falling short, and sometimes had the wrong sign.", "The highest power factor is sought among the dopings of 10¹⁷ to 10²¹ per cm³ that give the coefficient the carriers' own sign, and leave the Fermi level within 0.5 eV of the gap.", "Doping only moves the Fermi level in the static crystal's bands, which is crude at 10²¹ per cm³. Phonon drag and polarons are left out, and whether the crystal can be so doped or so heated isn't calculated.", "The remaining notes are on the crystal's structure and ground state.", "r²SCAN+rVV10 puts Cu's and Ag's filled d levels too high, so such a compound's gap is typically 0.6 to 1.1 eV too narrow, and can close."], "caution": "Some of these results are doubtful; see the notes after them.", "structure": {"cell": {"a": 11.242, "c": 8.331}, "sites": [["K", "2a", 0, 0, 0], ["Ag", "2b", 0, 0, 0.5], ["C", "16i", 0.0877, 0.2288, 0.3638], ["C", "16i", 0.1335, 0.3506, 0.4085], ["O", "8h", 0.1445, 0.3568, 0], ["O", "16i", 0.0735, 0.1898, 0.2275], ["N", "8h", 0.3337, 0.5641, 0], ["H", "16i", 0.0737, 0.4175, 0.3586], ["H", "16i", 0.1211, 0.3064, 0.0898], ["H", "16i", 0.1362, 0.7213, 0.1446]], "relaxed_in": "r²SCAN+rVV10", "starting_structure": "a measured one from the Crystallography Open Database"}, "values": {"net_doping_per_cm3": [1e+18, 1e+19, 1e+20, 1e+21], "seebeck_coefficient_microvolt_per_K": {"300 K": [-707, -508, -308, -85], "600 K": [-708, -510, -309, -87], "900 K": [-709, -510, -310, -88]}, "seebeck_coefficient_with_scattering_by_density_of_states_microvolt_per_K": {"300 K": [-701, -503, -302, -80], "600 K": [-706, -507, -307, -84], "900 K": [-704, -509, -308, -86]}, "seebeck_coefficient_by_axis_microvolt_per_K": {"a": {"300 K": [-707, -508, -308, -85], "600 K": [-709, -510, -310, -87], "900 K": [-709, -510, -310, -88]}, "c": {"300 K": [null, null, null, null], "600 K": [null, null, null, null], "900 K": [null, null, null, null]}}, "conductivity_over_relaxation_time_1e18_per_ohm_m_s": {"300 K": [5e-05, 0.0005, 0.0048, 0.036], "600 K": [2.4e-05, 0.00024, 0.0024, 0.018], "900 K": [1.6e-05, 0.00016, 0.0016, 0.012]}, "conductivity_over_relaxation_time_by_axis_1e18_per_ohm_m_s": {"a": {"300 K": [6.8e-05, 0.00068, 0.0066, 0.049], "600 K": [3.3e-05, 0.00033, 0.0033, 0.024], "900 K": [2.2e-05, 0.00022, 0.0022, 0.016]}, "c": {"300 K": [null, null, null, null], "600 K": [null, null, null, null], "900 K": [null, null, null, null]}}, "fermi_level_above_the_conduction_band_bottom_eV": {"300 K": [-0.2, -0.14, -0.08, -0.02], "600 K": [-0.42, -0.3, -0.18, -0.04], "900 K": [-0.63, -0.45, -0.27, -0.07]}, "conductivity_mass_in_electron_masses": {"300 K": [570, 570, 580, 780], "600 K": [1200, 1200, 1200, 1600], "900 K": [1700, 1700, 1800, 2400]}, "seebeck_mass_in_electron_masses": {"300 K": [5.2, 5.2, 5.0, 3.0], "600 K": [2.6, 2.6, 2.5, 1.5], "900 K": [1.8, 1.8, 1.7, 1.0]}, "highest_power_factor_over_relaxation_time_1e10_W_per_m_K2_s": {"300 K": 0.059, "600 K": 0.03, "900 K": 0.02}, "doping_at_that_power_factor_per_cm3": {"300 K": 3e+20, "600 K": 3e+20, "900 K": 3e+20}, "seebeck_coefficient_at_that_power_factor_microvolt_per_K": {"300 K": -207, "600 K": -209, "900 K": -206}, "gap_of_these_bands_eV": 2.22}, "ground_state": {"method": "r²SCAN+rVV10", "program": "dft", "energy_above_hull_meV_per_atom": 162, "magnetic_order": "none"}, "notes_on_the_results": {"notes": ["The electrons are so heavy that they may hop rather than move in bands, which the calculation assumes.", "The bands have a gap of 2.22 eV, against a gap of 2.21 eV without spin–orbit coupling.", "Within 0.3 eV of their bottom, the conduction bands have minima at the zone-boundary point k = (1, 0, 0) (one valley). Here k is in the reciprocal axes of the conventional cell. Valleys with a barrier of under 15 meV between them count as one. Where two bands cross, the interpolation can make the crossing look like a valley.", "The sums count the calculated bands' states within 1.2 eV of the band edges, with BoltzTraP2's limit on the Fermi function's argument (fd._FD_XMAX) set to 60. For the second set, our script finds the mean squared velocity at each energy in bins of 0.005 meV, on up to eight randomly shifted k-meshes.", "BoltzTraP2 interpolated the bands from 18 k-points that symmetry leaves distinct, and misses further points near the edges by about 1 meV. As a check, the sums were repeated with those further points in the interpolation, with other random shifts. That changes the given tables of Seebeck coefficients and conductivities by 8% or less, with a coefficient's size taken as at least 86 μV/K and at most 500. Any that it changes by over 10%, or doesn't give, is null, as is an axis's coefficient wherever its conductivity is. So is any mass or power factor that rests on one, or itself changes by over 10%, or whose best doping isn't settled.", "The remaining notes are on the crystal's structure and ground state.", "Its volume ends 6% smaller than in the measured structure from which it began. The calculation leaves out thermal and zero-point expansion."]}, "run_times": {"this_property": ["r²SCAN single point, 2 runs (58 atoms): 7 s (3×3×3 k-mesh) and 15 s (96 k-points) on 16 vCPUs (AMD EPYC).", "r²SCAN single point with band energies, 2 runs (58 atoms, 3×3×3 k-mesh): 8 s (bands at 3 k-points) and 10 s (bands at 27 k-points) on 16 vCPUs (AMD EPYC).", "r²SCAN+SOC single point with band energies, 2 runs (58 atoms, 3×3×3 k-mesh): 28 s (bands at 18 k-points) and 73 s (bands at 28 k-points) on 16 vCPUs (Intel Xeon).", "BoltzTraP2, band interpolation and Boltzmann transport, 2 runs (58 atoms, 17 bands): 8 s (46 irreducible k-points) and 12 s (18 irreducible k-points) on 4 vCPUs (AMD EPYC).", "BoltzTraP2, band interpolation and search for valleys (58 atoms, 17 bands, 18 irreducible k-points): 2 s on 4 vCPUs (AMD EPYC).", "Together these used 39 vCPU-minutes."]}}